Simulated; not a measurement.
{"property": "how strain changes a hop's barrier", "host": "zinc-blende BAs", "formula": "BAs", "defect": "an interstitial Sb", "symbol": "Sb_i", "method": "Plane-wave PAW DFT, in a supercell of 256 sites with one k-point away from Γ, Gaussian smearing of 0.01 eV and no symmetry, at 0 K and without vibrations, dispersion or spin–orbit coupling. The starts are the lowest form and the highest saddle of the lowest path for long-range travel that a search with elastic bands had found in r²SCAN, without strain and with an older build. r²SCAN relaxed the atoms to 0.005 eV/Å without strain, and to 0.01 at each strain of the series. The saddle, to twice those forces, came from a minimum-mode search that tested its curvature and order once but not its ends, and was mostly followed by relaxations across that mode and our own Newton steps along it. HSE06 and PBEsol each moved the atoms again, without strain. Each method has its own lattice and elastic constants, and its cutoff's middle is 450 eV in r²SCAN, 390 eV in HSE06 and 390 eV in PBEsol. Each relaxed cell was searched for lower electronic states. A strained one starts from the unstrained structure and magnetic order, so another form may come lower under strain. Dipoles come from the stress less the perfect supercell's, averaged over the defect's own symmetry. Charged formation energies have Kumagai and Oba's correction, with r²SCAN's static permittivity and its slope in the strain. Their dipoles take the band edge's own slope, in place of the program's estimated offset. A barrier is a plain difference of energies.", "known_error": "This kind missed its check against measurements. The main methods missed five measured migration volumes, all small, by 93% of their mean size on average. Only one was in a host with a gap, germanium, where r²SCAN has the right sign but over twice the size. No saddle's anisotropy was checked. A migration volume can depend on the supercell's size, mostly in oxides and Ge. In r²SCAN a larger supercell changed 13 of 77 migration volumes by over 10% and 0.5 Å³, with a median of 19% among those. Ten of them were among the 32 in oxides, and two among the five in Ge.", "definitions": "Strain and stress are positive in tension. The conventional cell's a lies along x and its b in the plane of x and y, and tensors are listed as xx, yy, zz, yz, xz and xy. The elastic dipole is minus the formation energy's slope in the strain, with the atoms' chemical potentials fixed. The relaxation volume is that energy's slope in the pressure, where 1 Å³ is 6.24 meV/GPa. It's the crystal's change of volume at a fixed number of sites. An atom's listed neighbours are only its nearest, and may leave out bonds that are over about a tenth longer. A charged defect's values depend on where its electrons go, and have the Fermi level tied to the valence band's top unless they name the conduction band. Where a strain splits either edge, dipoles and slopes take its mean. The barrier is the saddle's energy over the lowest form's, which needn't lie beside it, and leaves out the defect's formation. The migration dipole is the saddle's less the mean over the lowest form's orientations, and a positive migration volume means that pressure raises the barrier. Under biaxial strain the crystal is a film on the named plane with a free face, and under uniaxial stress a bar along the named direction with free sides, both by linear elasticity. Slopes are for the printed orientation under each equivalent plane or direction. The series takes at each sign the one that lowers the energy most, as if the defect could turn, and does so for the form and the saddle separately, so it gives the easiest copy of this hop, which needn't be enough for long-range travel. The barrier's slopes hold only while a strain splits the lowest form's orientations by less than kT.", "notes": ["This charge needn't be the stable one at a given Fermi level.", "At a biaxial strain of +2% in r²SCAN, the saddle may have changed its form, as an atom moved 0.36 Å and its energy is 82 meV lower than the stresses account for."], "host_crystal": {"space_group": "F-43m", "a_b_c_Å": {"r²SCAN": [4.785, 4.785, 4.785], "HSE06": [4.771, 4.771, 4.771], "PBEsol": [4.768, 4.768, 4.768]}, "volume_per_atom_Å3": {"r²SCAN": 13.69, "HSE06": 13.58, "PBEsol": 13.55}, "bulk_modulus_GPa": {"r²SCAN": 140, "HSE06": 146, "PBEsol": 140}, "elastic_constants_in_r²SCAN_GPa": {"C11": 289, "C12": 66, "C44": 157}, "band_gap_eV": {"r²SCAN": 1.38, "HSE06": 1.82, "PBEsol": 1.08}, "gap_under_pressure_meV_per_GPa": {"r²SCAN": -7.0, "HSE06": -6.7, "PBEsol": -7.1}}, "lowest_form": {"charge": 1, "net_spin_μB": 0, "structure_in_r²SCAN": {"point_group_within_0.04_Å": "m", "in_words": "One Sb has 3 B at 2.21 to 2.28 Å and 2 As at 2.56 to 2.66 Å, and lies 0.68 Å from a site of As, which in the perfect crystal has 4 neighbours at a mean 2.07 Å. One B lies between the sites, with 2 B at 1.62 to 1.66 Å and 1 As at 1.91 Å. One As has 3 B at 1.91 to 1.98 Å and 1 Sb at 2.56 Å, and lies 0.84 Å from a site of As, which in the perfect crystal has 4 neighbours at a mean 2.07 Å. In all, the count of empty sites is 0, and that of guests and atoms off their own sites 4. The host's other largest moves are B by 0.52 Å, B by 0.32 Å and B by 0.32 Å.", "nearest_atoms_Å": ["As 2.15 -0.87 2.15", "B -1.48 -0.77 -1.48", "As -1.22 1.11 -1.22", "Sb 0.55 0.53 0.55", "B -2.60 -1.13 -2.60", "B -0.38 -1.34 -0.38", "B -0.10 1.77 -2.71", "B -2.71 1.77 -0.10", "B -0.34 1.62 2.25", "B 2.25 1.62 -0.34"]}, "Bader_charges_and_volumes_in_r²SCAN": "Sb +0.54 e and 19.8 Å³; B -0.03 e and 9.3 Å³; As -0.54 e and 18.0 Å³; the perfect host's As -0.21 e and 18.7 Å³; the perfect host's B +0.21 e and 8.7 Å³", "elastic_dipole_eV": {"r²SCAN": [27.9, 49.7, 27.9, -0.6, -2.6, -0.6], "HSE06": [28.2, 49.7, 28.2, -0.9, -2.7, -0.9], "PBEsol": [27.3, 46.7, 27.3, -0.7, -2.3, -0.7]}, "relaxation_volume_Å3": {"r²SCAN": 40.1, "HSE06": 38.9, "PBEsol": 38.5}, "relaxation_volume_with_the_Fermi_level_at_the_conduction_band_Å3": {"r²SCAN": 39.0, "HSE06": 37.8, "PBEsol": 37.4}}, "saddle": {"charge": 1, "net_spin_μB": 0, "structure_in_r²SCAN": {"point_group_within_0.04_Å": "1", "in_words": "One Sb lies between the sites, with 1 B at 2.03 Å, 1 As at 2.39 Å, 1 B at 2.40 Å, 1 As at 2.56 Å and 1 As at 2.74 Å. One B has 2 As at 1.93 to 2.02 Å and 1 Sb at 2.03 Å, and lies 0.79 Å from a site of B, which in the perfect crystal has 4 neighbours at a mean 2.07 Å. The host's other largest moves are As by 0.89 Å, As by 0.41 Å and As by 0.32 Å.", "nearest_atoms_Å": ["B 0.06 0.57 0.84", "Sb -0.06 -0.57 -0.84", "As 1.54 1.62 1.50", "As -1.10 -0.85 1.69", "As 2.10 -1.31 -1.54", "B 0.30 -2.28 -2.48", "As -1.09 1.76 -1.14"]}, "Bader_charges_and_volumes_in_r²SCAN": "Sb +0.64 e and 17.9 Å³; B -0.19 e and 10.5 Å³", "elastic_dipole_eV": {"r²SCAN": [30.9, 27.8, 39.2, 11.3, -8.5, -6.4], "HSE06": [30.7, 28.0, 39.5, 11.5, -9.1, -6.5], "PBEsol": [29.3, 26.4, 37.8, 9.8, -7.6, -6.0]}, "relaxation_volume_Å3": {"r²SCAN": 37.2, "HSE06": 36.0, "PBEsol": 35.6}, "relaxation_volume_with_the_Fermi_level_at_the_conduction_band_Å3": {"r²SCAN": 36.1, "HSE06": 35.0, "PBEsol": 34.4}}, "hop": {"largest_moves_between_its_ends": "Sb by (0.8, -0.7, -0.1) Å, As by (0.8, -0.1, -0.2) Å and B by (-0.2, 0.3, -0.8) Å", "barrier_eV": {"r²SCAN": 3.24, "HSE06": 3.19, "PBEsol": 2.75}, "migration_dipole_eV": {"r²SCAN": [-4.3, -7.3, 4.1, 11.3, -8.5, -6.4], "HSE06": [-4.7, -7.3, 4.2, 11.5, -9.1, -6.5], "PBEsol": [-4.5, -7.3, 4.1, 9.8, -7.6, -6.0]}, "migration_volume_Å3": {"r²SCAN": -2.9, "HSE06": -2.9, "PBEsol": -2.9}, "slopes_of_the_barrier": {"meV_per_%_of_biaxial_strain": {"(0 0 1)": {"r²SCAN": 134, "HSE06": 140, "PBEsol": 139}, "(0 1 0)": {"r²SCAN": -32, "HSE06": -30, "PBEsol": -34}, "(1 0 0)": {"r²SCAN": 13, "HSE06": 10, "PBEsol": 10}}, "meV_per_%_of_strain_under_uniaxial_stress": {"[1 1 0]": {"r²SCAN": 131, "HSE06": 135, "PBEsol": 129}, "[1 -1 0]": {"r²SCAN": 1, "HSE06": 2, "PBEsol": 7}, "[1 0 -1]": {"r²SCAN": -102, "HSE06": -107, "PBEsol": -94}, "[0 1 1]": {"r²SCAN": -108, "HSE06": -112, "PBEsol": -96}, "[0 1 -1]": {"r²SCAN": 121, "HSE06": 122, "PBEsol": 105}, "[1 0 1]": {"r²SCAN": 71, "HSE06": 78, "PBEsol": 61}}}, "classical_rates_with_an_assumed_prefactor_of_1e13_per_s": {"at_400_°C": {"log10_of_hops_per_s": {"r²SCAN": -11.3, "HSE06": -10.9, "PBEsol": -7.6}, "factor_at_1_GPa_of_pressure": {"r²SCAN": 1.4, "HSE06": 1.4, "PBEsol": 1.4}, "range_of_the_methods_in_decades": 3.7}}}, "agreement_of_the_methods": "Each of the defect's volumes and slopes has 3 methods. Of the 13 that aren't close to zero, they agree on every sign, and their range is a median 5% of the largest size.", "series_in_r²SCAN": {"hydrostatic_pressure": {"volume_change_%": [-1.5, 0.0, 1.5], "pressure_GPa": [2.18, 0.0, -2.04], "lowest_form": {"mean_distance_from_Sb_to_its_3_nearest_B_Å": [2.222, 2.233, 2.245]}, "saddle": {"mean_distance_from_Sb_to_its_1_nearest_B_Å": [2.022, 2.028, 2.034]}, "barrier_eV": [3.206, 3.243, 3.281]}, "biaxial_strain_on_(0 0 1)_unless_another_is_named": {"strain_%": [-2.0, -1.0, 0.0, 1.0, 2.0], "stress_GPa": [-7.02, -3.38, 0.0, 3.12, 6.01], "volume_change_per_unit_strain": 1.54, "lowest_form": {"plane": ["(0 1 0)", "(0 1 0)", null, "(0 0 1)", "(0 0 1)"], "mean_distance_from_Sb_to_its_3_nearest_B_Å": [2.207, 2.22, 2.233, 2.244, 2.256]}, "saddle": {"plane": ["(0 0 1)", "(0 0 1)", null, "(0 1 0)", "(0 1 0)"], "mean_distance_from_Sb_to_its_1_nearest_B_Å": [2.02, 2.024, 2.028, 2.04, 2.063]}, "barrier_eV": [3.416, 3.325, 3.243, 3.322, 3.268]}, "uniaxial_stress_along_[1 1 0]_unless_another_is_named": {"strain_%": [-1.0, 0.0, 1.0], "stress_GPa": [-3.29, 0.0, 3.1], "volume_change_per_unit_strain": 0.76, "lowest_form": {"direction": ["[1 0 1]", null, "[1 -1 0]"], "mean_distance_from_Sb_to_its_3_nearest_B_Å": [2.227, 2.233, 2.235]}, "saddle": {"direction": ["[1 1 0]", null, "[0 1 1]"], "mean_distance_from_Sb_to_its_1_nearest_B_Å": [2.025, 2.028, 2.032]}, "barrier_eV": [3.24, 3.243, 3.198]}}, "run_times": ["r²SCAN relaxation and search for lower states of the perfect supercell, in the DFT code (256 atoms): 276 s on 16 vCPUs (AMD EPYC).", "r²SCAN relaxation and search for lower states, in the DFT code (257 atoms): 638 s on 16 vCPUs (Intel Xeon 6975P-C).", "r²SCAN relaxations and searches for lower states under strain of the perfect supercell, in the DFT code, 7 runs (256 atoms): 374 to 2,230 s each on 16 vCPUs (AMD EPYC, Intel Xeon).", "r²SCAN relaxations and searches for lower states under strain, in the DFT code (257 atoms): 2,673 s on 16 vCPUs (Intel Xeon 6975P-C).", "r²SCAN saddle search and search for lower states, in the DFT code (257 atoms): 2,174 s on 16 vCPUs (AMD EPYC 9755).", "r²SCAN saddle searches and searches for lower states under strain, in the DFT code (257 atoms): 13,356 s on 16 vCPUs (Intel Xeon Platinum 8124M).", "HSE06 relaxation and search for lower states of the perfect supercell, in the DFT code (256 atoms): 41 s on one H200.", "HSE06 relaxation and search for lower states, in the DFT code (257 atoms): 48 s on one H100.", "HSE06 saddle search and search for lower states, in the DFT code (257 atoms): 52 s on one H100.", "PBEsol relaxation and search for lower states of the perfect supercell, in the DFT code (256 atoms): 328 s on 16 vCPUs (AMD EPYC 9755).", "PBEsol relaxation and search for lower states, in the DFT code (257 atoms): 518 s on 16 vCPUs (Intel Xeon Platinum 8124M).", "PBEsol saddle search and search for lower states, in the DFT code (257 atoms): 323 s on 16 vCPUs (AMD EPYC 9755)."]}